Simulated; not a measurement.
{"title": "Selective deposition: CoCp(CO)₂ [dicarbonyl(cyclopentadienyl)cobalt] on a layer of the inhibitor aniline on bare Ru(0001)", "layer": {"each_molecule_binds_by": "aniline → C₆H₆N* + ½ H₂", "molecules_in_the_full_cell": 3, "molecules_per_nm2": 1.9, "note": "The layer is taken as given here, whether or not it would form and last at a process's temperature."}, "notation": "A star marks what is bound to the surface, and an inhibitor's group is written as its formula in square brackets.", "series": [{"series": "Selective deposition: CoCp(CO)₂ [dicarbonyl(cyclopentadienyl)cobalt] on a layer of aniline on each surface", "what_changes": "the surface"}, {"series": "Selective deposition: each precursor on a layer of aniline on bare Ru(0001)", "what_changes": "the precursor"}, {"series": "Selective deposition: CoCp(CO)₂ [dicarbonyl(cyclopentadienyl)cobalt] on a layer of each inhibitor on bare Ru(0001)", "what_changes": "the inhibitor"}], "method": {"slab": "The slab was cut from the bulk crystal, with 4 atomic layers. The lowest 2 are held at the bulk's places. Its pattern was then repeated in a wider cell. Learned potentials proposed the layer's packing. For this record DFT relaxed all but the 50 held atoms of the slab's 139 (Ru₁₀₀C₁₈H₁₈N₃), in a periodic cell of 13.49 by 13.49 Å at 120° (1.57 nm²) that is 25 Å high. Those atoms and that height are the full layer's.", "dft": "Plane-wave PAW DFT, with a cutoff of 540 eV (around which the plane waves fade out), a 2×2 mesh of k-points shifted from Γ by 0.5 and 0.5 of a step, Gaussian smearing of 0.2 eV and a dipole correction. Each gas is one molecule in a box, at the same cutoff. Structures were converged on r²SCAN+rVV10's own forces, to 0.05 eV/Å, or at worst 0.1, unless a doubt says otherwise, by our optimiser, in which a learned potential only chooses the next point. Each energy is then a single point with a search for lower electronic states, magnetic ones included. The values in optB88-vdW and rev-vdW-DF2 are such single points on r²SCAN+rVV10's structures, and not those methods' own minima or saddles.", "search": "The structures were proposed by the potential PET-MAD (PET-MAD-S 1.6, learned from r²SCAN without spin), with D3(BJ) added. For binding, the whole precursor was dropped on the layer from up to 32 starts, and the lowest were briefly annealed with the layer. A reaction's own start counts as bound too, unless the potential's way in to it has a hump that would hinder it. A lower start behind such a hump is noted, or listed as a reaction if it binds by over 1.8 eV. Each search's energies count from the lowest, in DFT, of a few forms of the layer alone, among them any lower one that it had itself made. These reactions were searched, unless a note says otherwise: the sort that is fastest on the clean face and up to two others, at the roomiest places that the layer leaves, and the likeliest of a few sorts of attack on the inhibitor. For each, the precursor was lowered into the layer from up to 32 starts, held with its bonds half made, and annealed. The lowest structures were climbed to saddles, or scanned along those bonds. Where the top was low, the precursor was also drawn back out by stages, to look for a higher point on its way in. DFT then converged the best path's top and its products, but didn't follow the path between them. A saddle has a negative curvature in DFT along the reacting bonds, and may have soft unstable motions besides. Where none was reached, the top is a structure that springs held, without the springs' energy, which can lie above or below the true saddle. Where the way in has a top too, the values are for the one whose free energy at 500 K is estimated to be higher, and each rate takes whichever is higher by its own method and temperature. A second learned potential also annealed some of the best structures, and its structure is used where DFT found that clearly lower. A lower pose or path, or another reaction altogether, may exist.", "states": "All of these are r²SCAN+rVV10's, unless a key names another method. An atom's number is its place in the cell, and a bonded neighbour is any atom within about 1.3 times the sum of the covalent radii, which at a saddle can be a mere contact. Energies count from the surface before the step, with any arriving gas far away. Atoms' moments are Hirshfeld's. The dipole is the whole cell's, and is positive where its positive end is on top. The room above a site is the mean distance to the inhibitors' nearest heavy atom from points 1.5, 3 and 4.5 Å above it, each counted up to 6 Å. Positions are those of the precursor and the atoms that hold it, with the vacuum along +z.", "rates": "Rates are by transition-state theory, from each named method's energies on r²SCAN+rVV10's structures, with a value for each temperature. The spread is the range of the methods' logarithms. rev-vdW-DF2 and optB88-vdW are close kin, so their agreement shows little. Gases are ideal, with their translation, rigid rotation, symmetry number and spin. Estimated vibrations come from a rule of ours, which turns a gas's rigid motions into soft vibrations and is fitted to calculated ones, so their prefactors are only typical ones. On 919 calculated states, most of them outside that fit, it misses the free energy's thermal part by 12% on average (about 13-fold in a rate at 280 °C), and by far more with bulky ligands, so it's shifted to match a like calculated state where there is one. For a bulky precursor that is bonded or reacting on an insulator's layer, that shift instead comes from fits of ours to how tightly its structure is held, made on about 4,000 calculated states. With each face left out in turn, they miss those states' thermal part by 5% on average (about threefold in a rate at 250 °C). They're less sure in the most crowded states, and at a top that is no saddle. On a conductor's layer the same fits are used, and are less sure, since they were made on insulators. They're corrected there by half of their mean miss on the clean face, for that precursor or else for others. Every site is taken to cover 0.2 nm², to match the calculated one, to ignore its neighbours and to trap each molecule that strikes it while it's empty. Desorption follows from that by detailed balance. “At once” marks a constant over kT/h, about 10¹³ s⁻¹, where this theory fails and no spread is given. A reaction's rate is how fast an unreacted site is converted for good, if that were its only reaction. A product can fall back until its by-product leaves, or until a further step uses it up, which is assumed to take a second. Only the time that a site spends unreacted is counted, so a rate can exceed that step's. The rate includes the wait for a molecule, so it can't exceed the collisions, and methods that all reach that limit may still differ on the barrier. Tunnelling, other conformers and a weakly bound molecule's free gliding are left out, so the spread isn't the whole error. These are single steps on an ideal face, and not rates of growth."}, "known_errors": ["This method's transition states missed our check against measurements: r²SCAN+rVV10 put 18 of 19, mostly of small molecules on silicon and metals, lower against the gas than experiments do, and was off by 0.38 eV on average (76% of their mean size, or 3.7 decades in a rate at 250 °C), and rev-vdW-DF2 by 0.30 eV (59%). A second check judged r²SCAN+rVV10's mean errors by pass marks that we fixed beforehand. Its measurements are mostly of small molecules, and its desorptions mostly of weakly bound ones, near 200 K. The 55 free-energy barriers to desorption from metals were 22% off, mostly too high, which passes, but is no better than guessing one value for all (rev-vdW-DF2 was 30% off, mostly too low, and misses). Without Au and Ag r²SCAN+rVV10's error is 32%, which would miss. The 31 on bare oxides and graphite were 18% off, which passes (rev-vdW-DF2 was 29% off, and misses). The 20 prefactors of desorption were 1.5 decades off, mostly too high, which only just passes, but is no better than guessing one value for all. The 16 free-energy barriers to a first reaction on metals were 26% off, mostly too low, which misses (rev-vdW-DF2 was 26% off, mostly too low, and misses). The 14 free-energy barriers to a layer's decomposition on metals were 51% off, mostly too high, which misses, and is no better than guessing one value for all (rev-vdW-DF2 was 50% off, and misses). The worst was four times too high, in a perfect layer that left its fragments no free site, and 3 more layers gave no value. The 10 chances that a precursor reacts at a collision were 4.2 decades off, too high in 8, which misses, and is no better than guessing one value for all (rev-vdW-DF2 was 4.0 decades off, too high in 8, and misses). About half of those references are our estimates from the dose that saturates a face, whereas the calculation is for its best site. The 12 chances that H₂ or CH₄ reacts at a collision with a metal were 1.6 decades off, too high in 12, which passes (rev-vdW-DF2 was 1.0 decades off, too high in 10, and passes). The 43 full layers' densities were 27% off, which misses. On metals the outcome was right for 42 of 43 molecules that react on heating, and 18 of 27 that leave whole, which misses. Another 5 of its slowest cases hadn't ended. No rate was checked for a precursor of Mo, Ru or Hf, on a native oxide, or for any precursor on a layer.", "The layer is one packing in a small periodic cell, on an ideal slab, and a missing molecule repeats in every cell. A real layer has a range of gaps, and boundaries and dirt, and can spread aside to make room. A co-reactant can also change it, as by hydrolysing a silane's remaining ligands. So these numbers don't say whether a real film grows. No barrier in a layer has been checked against a measurement.", "Forty cases on layers were searched again, from another seed and with twice the effort. In r²SCAN+rVV10, 76 bound states moved by 0.06 eV on average (5% of the binding), and three were lower by 0.2 to 0.9 eV. 126 reactions' tops moved by 0.15 eV (13% of their mean distance from the gas's level): 12 were lower by 0.2 to 1.3 eV, and 14 higher by 0.2 to 1.0. So the fastest rate at 250 °C moved over a hundredfold on 17 of 75 faces. Both searches share their potentials and their rules for sites, and can miss the same path.", "Outside the rates, energies are electronic ones, extrapolated to no smearing, with no zero-point, thermal or entropy terms and no spin–orbit coupling. They hold for this slab and coverage, and the slab's size wasn't varied for this case.", "These are calculated steps on ideal slabs, and no forecast of whether or where a film grows, even where the methods agree. A rule that we built on such steps called 22 of 50 published cases of selective deposition rightly (44%), where always saying “no selectivity” gets 25."], "on_the_full_layer": {"the_layer_alone": {"room_above_the_roomiest_site_Å": 3.2, "work_function_eV": 3.72, "dipole_e_Å": 1.22}, "binding": {"value": {"quantity": "adsorption energy of the whole precursor, which is negative where it binds", "eV": {"r²SCAN+rVV10": -3.33, "optB88-vdW": -2.62, "rev-vdW-DF2": -2.85}, "agreement": "The slab's 3 methods with dispersion agree on the sign, and span 0.71 eV, or 21% of r²SCAN+rVV10's value."}, "held_by": "bonding of its C to the face's Ru, bonding of its O to the face's Ru, bonding of its Co to the face's Ru and hydrogen bonding of its O to an inhibitor's H", "shortest_distances_Å": {"its C to the face's Ru": 2.07}, "height_of_its_Co_above_the_undisturbed_layer's_highest_heavy_atom_Å": 0.2, "bader_charge_of_the_bound_molecule_e": -1.35}, "reactions": [{"sort": "scission of its Co–CO bond", "equation": "CoCp(CO)₂ → Co(C₅H₅)(CO)* + CO*", "outcome": "DFT converged a saddle, which in the learned potential leads from the whole precursor to the products. On the way in between the inhibitors, the potential found no hump that lay above both its own top of the reaction and a level 1.1 eV under the gas.", "values": [{"quantity": "energy of the saddle, from the layer and the gas apart", "eV": {"r²SCAN+rVV10": -2.84, "optB88-vdW": -2.34, "rev-vdW-DF2": -2.41}, "agreement": "The slab's 3 methods with dispersion agree on the sign, and span 0.50 eV, or 18% of r²SCAN+rVV10's value."}, {"quantity": "barrier, from the bound precursor to the saddle", "eV": {"r²SCAN+rVV10": 0.49, "optB88-vdW": 0.28, "rev-vdW-DF2": 0.44}, "agreement": "The slab's 3 methods with dispersion span 0.21 eV, or 43% of r²SCAN+rVV10's value."}, {"quantity": "reaction energy with all the products on the surface, from the layer and the gas apart", "eV": {"r²SCAN+rVV10": -3.75, "optB88-vdW": -3.23, "rev-vdW-DF2": -3.36}, "agreement": "The slab's 3 methods with dispersion agree on the sign, and span 0.52 eV, or 14% of r²SCAN+rVV10's value."}], "notes": ["In optB88-vdW the atoms' moments differ much from r²SCAN+rVV10's in the reaction's top.", "In rev-vdW-DF2 the atoms' moments differ much from r²SCAN+rVV10's in the reaction's top."], "states": [{"state": "the reaction's top", "energy_eV": -2.84, "lengths_Å": {"Co140–C151": 2.05, "Co140–Ru77": 2.55, "C151–Ru97": 2.03}, "height_of_its_Co_above_the_undisturbed_layer's_highest_heavy_atom_Å": 0.1, "bonded_neighbours_Å": {"Ru77": "C153 1.87, Co140 2.55, 9 Ru at 2.64 to 2.73", "Ru97": "C151 2.03, 9 Ru at 2.60 to 2.76, Co140 2.64", "Co140": "C151 2.05, C142 2.12, C143 2.12, C153 2.12, C144 2.12, C145 2.13, C141 2.15, Ru77 2.55, Ru97 2.64", "C151": "O152 1.26, Ru97 2.03, Ru76 2.07, Ru96 2.39, Co140 2.05"}, "bader_charges_e": {"Ru77": 0.1, "Ru97": 0.08, "Co140": 0.64, "C151": 0.34}, "moments_muB": {"cell": 0.89, "Ru77": 0.05, "Ru97": -0.05, "Co140": 1.02, "C151": -0.02}, "work_function_eV": 3.76, "dipole_e_Å": 1.18}, {"state": "the products on the surface", "energy_eV": -3.75, "lengths_Å": {"Co140–C151": 3.86, "Co140–Ru77": 2.55, "C151–Ru97": 2.1}, "height_of_its_Co_above_the_undisturbed_layer's_highest_heavy_atom_Å": 0.0, "bonded_neighbours_Å": {"Ru77": "C153 2.08, Co140 2.55, 9 Ru at 2.60 to 2.72", "Ru97": "C151 2.10, 9 Ru at 2.63 to 2.78", "Co140": "C153 1.83, C142 2.07, C143 2.07, C141 2.08, C144 2.09, C145 2.09, Ru98 2.54, Ru77 2.55, Ru78 2.71", "C151": "O152 1.21, Ru76 2.04, Ru96 2.07, Ru97 2.10"}, "bader_charges_e": {"Ru77": 0.1, "Ru97": 0.12, "Co140": 0.52, "C151": 0.53}, "work_function_eV": 3.82, "dipole_e_Å": 1.13}], "positions_Å": {"the reaction's top": "Ru76 12.12 0.82 12.36; Ru77 9.43 0.80 12.39; Ru96 13.48 -1.53 12.32; Ru97 10.72 -1.56 12.35; Co140 9.93 -0.40 14.59; C141 8.83 -1.76 15.83; C142 10.23 -1.88 16.07; C143 10.72 -0.63 16.54; C144 9.64 0.27 16.58; C145 8.47 -0.43 16.13; H146 8.17 -2.53 15.46; H147 10.82 -2.77 15.94; H148 11.75 -0.41 16.79; H149 9.68 1.31 16.86; H150 7.49 0.00 16.03; C151 11.81 -0.65 13.79; O152 12.83 -1.05 14.42; C153 8.89 1.38 14.08; O154 8.39 2.20 14.81"}}], "not_searched": ["No further reaction was searched, since in the learned potential the precursor reacts freely with the face itself."], "note_on_the_rates": "The bound precursor hardly leaves at these temperatures, so its metal is taken up however slowly it then reacts.", "rates": {"celsius": [150, 250, 350], "gas_pressure_Pa": 10, "log10_collisions_with_a_site_per_second": [4.3, 4.2, 4.2], "the_whole_molecule": {"vibrations": "estimated", "entropy_of_adsorption_J_per_mol_K_at_250_C_and_1_bar": -232, "desorption": {"log10_prefactor_per_second_at_250_C": 20.2, "arrhenius_activation_energy_eV_at_250_C": {"r²SCAN+rVV10": 3.27, "rev-vdW-DF2": 2.79, "optB88-vdW": 2.56}, "log10_rate_constant_per_second": {"r²SCAN+rVV10": [-18.8, -11.3, -6.3], "rev-vdW-DF2": [-13.1, -6.7, -2.4], "optB88-vdW": [-10.3, -4.5, -0.5], "spread": [8.5, 6.8, 5.8]}}, "log10_share_of_sites_taken_if_it_did_not_react": {"r²SCAN+rVV10": [0.0, 0.0, 0.0], "rev-vdW-DF2": [0.0, 0.0, 0.0], "optB88-vdW": [0.0, 0.0, 0.0], "spread": [0.0, 0.0, 0.0]}}, "reactions": [{"equation": "CoCp(CO)₂ → Co(C₅H₅)(CO)* + CO*", "vibrations": "estimated", "over_its_transition_state_from_the_bound_molecule": {"log10_prefactor_per_second_at_250_C": 13.1, "arrhenius_activation_energy_eV_at_250_C": {"r²SCAN+rVV10": 0.48, "rev-vdW-DF2": 0.43, "optB88-vdW": 0.26}, "log10_rate_constant_per_second": {"r²SCAN+rVV10": [7.5, 8.5, 9.3], "rev-vdW-DF2": [8.1, 9.0, 9.7], "optB88-vdW": [10.0, 10.6, 11.0], "spread": [2.5, 2.1, 1.7]}}, "log10_reverse_rate_constant_per_second": {"r²SCAN+rVV10": [1.9, 3.9, 5.3], "rev-vdW-DF2": [1.4, 3.5, 5.0], "optB88-vdW": [2.2, 4.2, 5.5], "spread": [0.8, 0.7, 0.5]}, "log10_chance_that_a_colliding_molecule_reacts_before_it_leaves": {"r²SCAN+rVV10": [0.0, 0.0, 0.0], "rev-vdW-DF2": [0.0, 0.0, 0.0], "optB88-vdW": [0.0, 0.0, 0.0], "spread": [0.0, 0.0, 0.0]}, "log10_rate_per_site_per_second": {"r²SCAN+rVV10": [4.3, 4.1, 3.8], "rev-vdW-DF2": [4.3, 4.2, 4.1], "optB88-vdW": [4.3, 4.2, 4.2], "spread": [0.0, 0.1, 0.4]}}]}}, "on_the_layer_with_one_molecule_missing": {"the_layer_alone": {"room_above_the_roomiest_site_Å": 4.9, "work_function_eV": 4.07, "dipole_e_Å": 0.94}, "binding": {"value": {"quantity": "adsorption energy of the whole precursor, which is negative where it binds", "eV": {"r²SCAN+rVV10": -4.0, "optB88-vdW": -3.3, "rev-vdW-DF2": -3.48}, "agreement": "The slab's 3 methods with dispersion agree on the sign, and span 0.70 eV, or 18% of r²SCAN+rVV10's value."}, "held_by": "bonding of its C to the face's Ru, bonding of its Co to the face's Ru, bonding of its O to the face's Ru and hydrogen bonding of its O to an inhibitor's H", "shortest_distances_Å": {"its C to the face's Ru": 2.07}, "height_of_its_Co_above_the_undisturbed_layer's_highest_heavy_atom_Å": 0.0, "bader_charge_of_the_bound_molecule_e": -1.18}, "reactions": [{"sort": "scission of its Co–CO bond", "equation": "CoCp(CO)₂ → Co(C₅H₅)(CO)* + CO*", "outcome": "DFT converged a saddle, which in the learned potential leads from the whole precursor to the products. On the way in between the inhibitors, the potential found no hump that lay above both its own top of the reaction and a level 1.1 eV under the gas.", "values": [{"quantity": "energy of the saddle, from the layer and the gas apart", "eV": {"r²SCAN+rVV10": -3.42, "optB88-vdW": -3.05, "rev-vdW-DF2": -3.01}, "agreement": "The slab's 3 methods with dispersion agree on the sign, and span 0.41 eV, or 12% of r²SCAN+rVV10's value."}, {"quantity": "barrier, from the bound precursor to the saddle", "eV": {"r²SCAN+rVV10": 0.59, "optB88-vdW": 0.26, "rev-vdW-DF2": 0.47}, "agreement": "The slab's 3 methods with dispersion span 0.33 eV, or 56% of r²SCAN+rVV10's value."}, {"quantity": "reaction energy with all the products on the surface, from the layer and the gas apart", "eV": {"r²SCAN+rVV10": -4.32, "optB88-vdW": -3.78, "rev-vdW-DF2": -3.82}, "agreement": "The slab's 3 methods with dispersion agree on the sign, and span 0.54 eV, or 13% of r²SCAN+rVV10's value."}], "states": [{"state": "the reaction's top", "energy_eV": -3.42, "lengths_Å": {"Co127–C138": 2.13, "Co127–Ru81": 2.64, "C138–Ru76": 1.9}, "height_of_its_Co_above_the_undisturbed_layer's_highest_heavy_atom_Å": 0.0, "bonded_neighbours_Å": {"Ru76": "C138 1.90, Co127 2.60, 9 Ru at 2.68 to 2.76", "Ru81": "9 Ru at 2.58 to 2.72, Co127 2.64", "Co127": "C140 1.99, C131 2.07, C130 2.07, C129 2.09, C132 2.12, C138 2.13, C128 2.13, Ru85 2.57, Ru76 2.60, Ru81 2.64", "C138": "O139 1.19, Ru76 1.90, Co127 2.13"}, "bader_charges_e": {"Ru76": 0.09, "Ru81": -0.04, "Co127": 0.57, "C138": 0.73}, "work_function_eV": 3.99, "dipole_e_Å": 0.99}, {"state": "the products on the surface", "energy_eV": -4.32, "lengths_Å": {"Co127–C138": 4.1, "Co127–Ru81": 3.66, "C138–Ru76": 1.86}, "height_of_its_Co_above_the_undisturbed_layer's_highest_heavy_atom_Å": -0.1, "bonded_neighbours_Å": {"Ru76": "C138 1.86, 9 Ru at 2.67 to 2.73", "Ru81": "9 Ru at 2.56 to 2.73", "Co127": "C140 1.81, C131 2.05, C130 2.05, C132 2.06, C129 2.07, C128 2.08, Ru90 2.48, Ru85 2.64, Ru89 2.64", "C138": "O139 1.16, Ru76 1.86"}, "bader_charges_e": {"Ru76": 0.1, "Ru81": -0.03, "Co127": 0.53, "C138": 0.88}, "work_function_eV": 4.06, "dipole_e_Å": 0.94}], "positions_Å": {"the reaction's top": "Ru76 12.14 0.75 12.50; Ru81 10.83 3.09 12.31; Ru85 13.50 3.13 12.46; Co127 12.13 2.41 14.51; C128 10.21 2.68 15.41; C129 10.98 1.70 16.11; C130 12.18 2.31 16.58; C131 12.15 3.67 16.16; C132 10.94 3.90 15.44; H133 9.24 2.51 14.96; H134 10.72 0.66 16.22; H135 12.98 1.82 17.11; H136 12.93 4.40 16.32; H137 10.64 4.83 14.99; C138 12.66 0.36 14.28; O139 13.09 -0.32 15.16; C140 14.05 2.89 14.30; O141 14.93 2.92 15.10"}}], "not_searched": ["No further reaction was searched, since in the learned potential the precursor reacts freely with the face itself."], "note_on_the_rates": "The bound precursor hardly leaves at these temperatures, so its metal is taken up however slowly it then reacts.", "rates": {"celsius": [150, 250, 350], "gas_pressure_Pa": 10, "log10_collisions_with_a_site_per_second": [4.3, 4.2, 4.2], "the_whole_molecule": {"vibrations": "estimated", "entropy_of_adsorption_J_per_mol_K_at_250_C_and_1_bar": -222, "desorption": {"log10_prefactor_per_second_at_250_C": 19.6, "arrhenius_activation_energy_eV_at_250_C": {"r²SCAN+rVV10": 3.94, "rev-vdW-DF2": 3.41, "optB88-vdW": 3.24}, "log10_rate_constant_per_second": {"r²SCAN+rVV10": [-27.3, -18.3, -12.3], "rev-vdW-DF2": [-21.0, -13.2, -8.0], "optB88-vdW": [-19.0, -11.6, -6.6], "spread": [8.3, 6.7, 5.7]}}, "log10_share_of_sites_taken_if_it_did_not_react": {"r²SCAN+rVV10": [0.0, 0.0, 0.0], "rev-vdW-DF2": [0.0, 0.0, 0.0], "optB88-vdW": [0.0, 0.0, 0.0], "spread": [0.0, 0.0, 0.0]}}, "reactions": [{"equation": "CoCp(CO)₂ → Co(C₅H₅)(CO)* + CO*", "vibrations": "estimated", "over_its_transition_state_from_the_bound_molecule": {"log10_prefactor_per_second_at_250_C": 13.9, "arrhenius_activation_energy_eV_at_250_C": {"r²SCAN+rVV10": 0.57, "rev-vdW-DF2": 0.45, "optB88-vdW": 0.24}, "log10_rate_constant_per_second": {"r²SCAN+rVV10": [7.2, 8.5, 9.3], "rev-vdW-DF2": [8.6, 9.6, 10.3], "optB88-vdW": [11.1, 11.6, 12.0], "spread": [3.9, 3.1, 2.7]}}, "log10_reverse_rate_constant_per_second": {"r²SCAN+rVV10": [1.6, 3.7, 5.0], "rev-vdW-DF2": [2.7, 4.5, 5.8], "optB88-vdW": [3.6, 5.3, 6.4], "spread": [2.0, 1.6, 1.4]}, "log10_chance_that_a_colliding_molecule_reacts_before_it_leaves": {"r²SCAN+rVV10": [0.0, 0.0, 0.0], "rev-vdW-DF2": [0.0, 0.0, 0.0], "optB88-vdW": [0.0, 0.0, 0.0], "spread": [0.0, 0.0, 0.0]}, "log10_rate_per_site_per_second": {"r²SCAN+rVV10": [4.3, 4.1, 3.9], "rev-vdW-DF2": [4.3, 4.2, 4.0], "optB88-vdW": [4.3, 4.2, 4.2], "spread": [0.0, 0.1, 0.3]}}]}}, "run_times": ["annealing of the layer with the learned potential PET-MAD and D3(BJ), 2 runs (126 to 139 atoms): 431 to 497 s each on 16 vCPUs (AMD EPYC).", "search for the precursor's poses on the layer with the learned potential PET-MAD and D3(BJ), 2 runs (141 to 154 atoms): 623 to 1,082 s each on 16 vCPUs (AMD EPYC).", "search for the precursor's reaction in the layer with the learned potential PET-MAD and D3(BJ), 2 runs (141 to 154 atoms): 2,452 to 3,404 s each on 16 vCPUs (AMD EPYC).", "r²SCAN+rVV10 relaxation of a molecule in the DFT code, with the learned potential PET-MAD choosing the steps (15 atoms): 67 s on 8 vCPUs (AMD EPYC).", "r²SCAN+rVV10 single point of a molecule in the DFT code, with a search for lower electronic states (15 atoms): 51 s on 8 vCPUs (AMD EPYC).", "r²SCAN+rVV10 relaxation, with the learned potential PET-MAD choosing the steps, 9 runs (126 to 154 atoms): 87 to 867 s each on 16 vCPUs (AMD EPYC, Intel Xeon).", "anneals by molecular dynamics, and relaxations with a learned potential, and not DFT, 4 runs (141 to 154 atoms): 140 to 184 s each on one shared H100.", "r²SCAN+rVV10 single point, with a search for lower electronic states, 8 runs (126 to 154 atoms): 1,506 to 5,358 s each on 16 vCPUs (AMD EPYC, Intel Xeon).", "r²SCAN+rVV10 search for a saddle in the DFT code, with the learned potential PET-MAD choosing the steps, 3 runs (141 to 154 atoms): 480 to 1,522 s each on 16 vCPUs (AMD EPYC, Intel Xeon).", "r²SCAN+rVV10 search for a saddle in the DFT code, with the learned potential PET-MAD choosing the steps (154 atoms): 1,268 s on 32 vCPUs (AMD EPYC).", "r²SCAN+rVV10 single point, with a search for lower electronic states (154 atoms): 530 s on 32 vCPUs (AMD EPYC).", "rev-vdW-DF2 single point, with a search for lower electronic states, 7 runs (126 to 154 atoms): 686 to 1,297 s each on 16 vCPUs (AMD EPYC, Intel Xeon).", "optB88-vdW single point, with a search for lower electronic states, 7 runs (126 to 154 atoms): 556 to 2,262 s each on 16 vCPUs (AMD EPYC, Intel Xeon).", "rev-vdW-DF2 single point of a molecule in the DFT code, with a search for lower electronic states (15 atoms): 25 s on 8 vCPUs (AMD EPYC).", "optB88-vdW single point of a molecule in the DFT code, with a search for lower electronic states (15 atoms): 26 s on 8 vCPUs (AMD EPYC).", "rev-vdW-DF2 single point, with a search for lower electronic states (154 atoms): 356 s on 32 vCPUs (AMD EPYC).", "optB88-vdW single point, with a search for lower electronic states (154 atoms): 464 s on 32 vCPUs (AMD EPYC)."]}